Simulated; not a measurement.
{"step": "COOH* → CO2* + H*", "face": "TaSi₂(10-12)", "about": "Part of a network of reactions for the thermal atomic layer deposition of TaSi2 on itself. The slab was cut from the crystal at rev-vdW-DF2's lattice (a = 4.800, c = 6.586 Å), and is 7.6 Å thick, with its lowest 52% of atoms held and Si outermost. In rev-vdW-DF2 it had the lowest surface energy of 24 endings of 6 low-index faces that aren't polar, each in its smallest cell, at chemical potentials midway between those of the film's equilibria with its two neighbouring solids. In rev-vdW-DF2's tests of this slab with Cl, CO and an adatom, a finer k-mesh than the energies' moved an energy of adsorption by up to 0.009 eV (0.6%), a wider cell (where the site was the same) by 0.01 eV (0.7%), and more held layers by 0.06 eV (3.8%), where the percentages are of those energies' mean size.", "method": "Plane-wave PAW DFT in our DFT code. rev-vdW-DF2 made the structures and vibrations, from starts that learned potentials proposed, and r²SCAN+rVV10, optB88-vdW and RPBE are single points on those structures. optB88-vdW is close kin to rev-vdW-DF2, so their agreement shows little, and RPBE has no dispersion, so it binds large fragments too weakly. A star marks what is adsorbed. Each fragment is alone in its cell on a clean face, where a film that grows is crowded and rough. Energies are electronic, with no zero-point energy unless they say so. The slab is Ta27Si60, with its lowest 45 atoms held, in a cell of 1.53 nm² by 22.5 Å, with a dipole correction. Its k-mesh is 2×2 shifted for structures and 3×3 shifted for energies, which are extrapolated from a Gaussian smearing of 0.2 eV. Each energy had a search for lower electronic states. rev-vdW-DF2's also tested for a magnet, and the other methods have spin only where it found one. Wavenumbers are with the slab held still, so by the reduced mass the stretch of a bond to one of its atoms is too low, by up to about half where that atom is much the lighter. Reactants and products are each at their lowest found, and apart, from runs that aren't among those timed here. Atoms count as bonded within 1.22 times the sum of their covalent radii plus 0.1 Å, and hollows of different stacking aren't told apart.", "search": "The learned potential PET-MAD began 18 scans and 40 guesses with the bonds half made, and refined the lowest, which it also tried at 24 other places. Another learned potential climbed from 32 copies of the lowest tops. DFT tried 2 of the lowest paths, and a lower one may exist. Moves between sites and conformers are taken to be faster than the step. One calculator jumped between all these structures, which is the likely cause of any warning on its trajectory's energy.", "known_errors": ["Against 15 barriers of small molecules on Ru, Rh, Ir and NiAl, derived from measurements (three are those of functionals that match molecular beams, one of them RPBE), the mean absolute error was 0.41 eV (46% of the mean size) in rev-vdW-DF2, 0.50 (55%) in r²SCAN+rVV10, 0.35 (39%) in optB88-vdW and 0.16 (18%) in RPBE. On average rev-vdW-DF2 put the 7 from the gas 0.56 eV (77%) too low, the 5 splittings on the surface 0.29 eV (31%) too low and the 3 recombinations 0.28 eV (22%) too high. In rev-vdW-DF2, 29 differences between them of over 0.2 eV (0.87 on average) were 58% off, and 86% had the right sign. So rev-vdW-DF2 missed our pass mark (0.2 eV and 25%, with differences under 50% off and 85% right in sign). RPBE met it. Trends between faces are barely tested. No measured case had a halogen, a precursor or a large ligand, or was on Mo or a silicide.", "A random 162 steps were searched again on PET-MAD alone, about three times as hard and from another seed. In rev-vdW-DF2 its top was over 0.1 eV lower (about 14% of a typical barrier) in 24, and that much higher in 11. Only 10 of the lower ones were converged saddles that lead to the products, and those were at most 0.5 eV lower.", "As a test of the program alone, VASP made r²SCAN+rVV10 single points on the same structures for 1099 steps of smaller fragments without spin. Its barriers differed from our DFT code's by a mean 0.004 eV (0.6% of their mean size), and by at most 0.03."], "outcome": "The top is a saddle that was converged on DFT's forces, with a negative curvature along its mode. DFT relaxations from its two sides gave the structures before and after it. Those could stop at 0.05 eV/Å, so either may be a shelf and no true minimum.", "top_above_the_reactants_eV": {"rev-vdW-DF2": 0.73, "r²SCAN+rVV10": 0.8, "optB88-vdW": 0.7, "RPBE": 0.76, "range": "0.10 eV, 13% of their mean size (0.10 eV without RPBE)"}, "reaction_energy_eV": {"rev-vdW-DF2": -0.15, "r²SCAN+rVV10": -0.18, "optB88-vdW": -0.2, "RPBE": 0.07, "range": "0.27 eV, 180% of their mean size (0.05 eV without RPBE)", "signs": "differ, but only by RPBE's"}, "rates": {"about": "By transition-state theory, at kT/h over the highest in free energy of the top and the two sides, with no tunnelling, diffusion or count of equivalent paths. Where two fragments meet, a constant is per site, and is to be multiplied by both coverages. The adsorbate's atoms vibrate harmonically on a rigid slab, with imaginary modes and those under 50 cm⁻¹ raised to that, which understates the entropy of what is loosely bound.", "°C": [200, 300, 400], "forward": {"rev-vdW-DF2_zero_point_change_to_the_top_eV": -0.19, "rev-vdW-DF2_prefactor_over_the_top_at_300_°C_per_s": "5.8e+12", "log10_rate_constant_per_s": {"rev-vdW-DF2": [7.0, 8.1, 8.8], "r²SCAN+rVV10": [6.2, 7.4, 8.3], "optB88-vdW": [7.3, 8.3, 9.0], "RPBE": [6.7, 7.8, 8.6], "range": [1.1, 0.9, 0.7], "range_without_RPBE": [1.1, 0.9, 0.7]}}, "backward": {"rev-vdW-DF2_zero_point_change_to_the_top_eV": -0.06, "rev-vdW-DF2_prefactor_over_the_top_at_300_°C_per_s": "1.8e+13", "log10_rate_constant_per_s": {"rev-vdW-DF2": [4.5, 6.0, 7.2], "r²SCAN+rVV10": [3.3, 5.1, 6.4], "optB88-vdW": [4.2, 5.8, 7.0], "RPBE": [6.5, 7.7, 8.6], "range": [3.2, 2.6, 2.2], "range_without_RPBE": [1.2, 0.9, 0.8]}}}, "in_rev-vdW-DF2": {"apart": {"COOH*": "O to 1 Si; C to 1 Ta", "H*": "H to 1 Si and 1 Ta", "CO2*": "O to 1 Ta; C to 1 Si and 2 Ta; O to 1 Si"}, "along_the_path": {"before": {"eV_against_the_top_on_the_structures_mesh": -0.73, "parting_O3–H4_Å": 0.98, "bonded": "O to 1 Si; C to 1 Ta"}, "top": {"eV_against_the_top_on_the_structures_mesh": 0.0, "parting_O3–H4_Å": 1.45, "bonded": "O to 1 Si; C to 1 Ta; H to 1 Si"}, "after": {"eV_against_the_top_on_the_structures_mesh": -0.62, "parting_O3–H4_Å": 2.96, "bonded": "O to 1 Si; C to 1 Ta; H to 1 Si"}}, "at_the_top": {"bonds_to_the_slab_Å": {"O1–Si(s)": [1.72], "C2–Ta(s)": [2.28], "H4–Si(s)": [1.68]}, "own_bonds_Å": {"O1–C2": 1.37, "C2–O3": 1.25}, "bader_charge_e": -1.4, "bader_charges_e": {"O1": -1.31, "C2": 1.03, "O3": -1.06, "H4": -0.05}, "work_function_eV": {"clean": 4.94, "with_it": 5.23}, "d_band_centre_of_the_bonded_atoms_when_clean_eV": 0.61, "largest_move_of_a_slab_atom_Å": 0.19, "wavenumbers_cm-1": "1126i 99 175 238 344 458 490 680 775 1009 1187 1506", "structure_Å": "O1 0.00 0.00 1.12; C2 -0.65 -1.18 0.85; O3 -1.32 -1.65 1.79; H4 -2.22 -2.58 1.14; Si(s) 0.59 0.58 -0.39; Ta(s) -0.32 -2.06 -1.22; Si(s) -2.76 -3.17 -0.34"}}, "doubts": ["Some of these results are doubtful; see the notes after them."], "notes_on_the_results": {"doubts": ["CO2* moves an atom of the slab by 1.4 Å, so it doesn't simply lie on the face as that was cut."]}, "run_times": ["a search for a fragment's poses with the learned potential PET-MAD (91 atoms): 453 s on 16 vCPUs (AMD EPYC).", "a search for a step's saddles with the learned potential PET-MAD (91 atoms): 746 s on 16 vCPUs (Intel Xeon).", "rev-vdW-DF2 search for a saddle and its ends in our DFT code, with the learned potential PET-MAD choosing the steps (91 atoms): 1,473 s on 16 vCPUs (Intel Xeon).", "rev-vdW-DF2 relaxation of a slab in our DFT code (87 atoms): 36 s on 16 vCPUs (AMD EPYC).", "rev-vdW-DF2 single point on a slab in our DFT code, with a search for lower electronic states, 3 runs (87 to 91 atoms): 24 to 279 s each on 16 vCPUs (AMD EPYC).", "r²SCAN+rVV10 single point on a slab in our DFT code, with a search for lower electronic states, 2 runs (87 to 91 atoms): 109 to 280 s each on 16 vCPUs (AMD EPYC, Intel Xeon).", "optB88-vdW single point on a slab in our DFT code, with a search for lower electronic states, 2 runs (87 to 91 atoms): 45 to 116 s each on 16 vCPUs (AMD EPYC, Intel Xeon).", "RPBE single point on a slab in our DFT code, with a search for lower electronic states, 2 runs (87 to 91 atoms): 39 to 85 s each on 16 vCPUs (AMD EPYC, Intel Xeon).", "searches for saddles and their ends with a learned potential, and not DFT (91 atoms): 16 s on one shared H100.", "rev-vdW-DF2 force constants of an adsorbate by finite differences in our DFT code (91 atoms): 641 s on 16 vCPUs (Intel Xeon)."]}